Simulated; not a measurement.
{"formula": "Ba2Sn2Bi", "space_group": "Cmmm", "property": "orbital make-up of the electronic states", "method": {"name": "r²SCAN+rVV10, with Löwdin's projections of the states", "program": "our DFT code", "known_error": "In our tests on 61 crystals, our DFT code and VASP agreed within 0.05 eV on a centre and 1 point on a share nine times in ten, but another choice of orbitals often changes a share by 10 to 60% of itself, and typically moves a centre by 0.1 eV, or by 0.3 for an early metal's d and 0.7 for a metal's p."}, "notes": ["Our DFT code projects the states on free atoms' orbitals, made orthogonal by Löwdin's method, and our own script averages over energy, so counts and shares are approximate.", "A shell's centre is the mean energy of the middle 80% of its filled states, over all its element's atoms, and its marks are the means around their 10% and 90% points. Its count includes its share of the bonds, so a formally empty shell has one too.", "Energies are from the Fermi level, and states are counted down to −17 eV. A shell may have gaps between its marks, so its centre is a mean and needn't be a level. Weight in a distant band can pull a mark far out, and the centre too.", "Densities of states are of both spins, and are converged to about 5%, except beside narrow peaks and in dips. Those at the Fermi level are averaged over about 0.1 eV, so beside a steep edge they take in its tail.", "The rest of the states lies in shells that aren't named, such as most elements' outer s, or in no orbital, as between the atoms. Most metals' empty p shells aren't projected on, so their neighbours' counts and shares take in part of that weight.", "The empty d shell of Ba is projected on for the shares, and not for the counts.", "The d shell of Ba is wide enough to take in part of the neighbours' states, so its weight at the Fermi level can be too high.", "These states are calculated without spin–orbit coupling, which would split Ba 5p, Bi 6p and Sn 5p."], "structure": {"cell": {"a": 4.706, "b": 15.969, "c": 4.815}, "sites": [["Ba", "4i", 0, 0.1181, 0], ["Sn", "4j", 0, 0.3017, 0.5], ["Bi", "2c", 0.5, 0, 0.5]], "relaxed_in": "r²SCAN+rVV10", "starting_structure": "a calculated one from the Alexandria database"}, "values": {"filled_shells": {"Ba 5p": {"electrons_per_atom": 6.0, "centre_eV": -14.03, "lower_mark_eV": -14.3, "upper_mark_eV": -13.7}, "Sn 5s": {"electrons_per_atom": 1.6, "centre_eV": -7.3, "lower_mark_eV": -9.3, "upper_mark_eV": -3.6}, "Sn 5p": {"electrons_per_atom": 3.2, "centre_eV": null, "lower_mark_eV": null, "upper_mark_eV": -0.6}, "Bi 6s": {"electrons_per_atom": 1.9, "centre_eV": -10.54, "lower_mark_eV": -10.8, "upper_mark_eV": -7.3}, "Bi 6p": {"electrons_per_atom": 4.2, "centre_eV": -1.84, "lower_mark_eV": -4.1, "upper_mark_eV": -0.7}}, "states_at_the_fermi_level_per_eV_per_atom": 0.32, "mean_states_per_eV_per_atom_in_ranges_from_the_fermi_level": {"−1.5 to 0 eV": 0.61, "−0.3 to 0 eV": 0.27, "0 to 0.3 eV": 0.36, "0 to 1.5 eV": 0.45}, "shares_at_the_fermi_level_percent": {"Sn 5p": 40, "Ba 5d": 36, "Bi 6p": 13, "Sn 5s": 5, "Bi 6s": 2, "the rest": 4}, "states_at_the_fermi_level_per_eV_per_atom_of_its_element": {"Ba 5d": 0.28, "Sn 5s": 0.04, "Sn 5p": 0.32, "Bi 6s": 0.031, "Bi 6p": 0.2}}, "ground_state": {"method": "r²SCAN+rVV10", "program": "our DFT code", "energy_above_hull_meV_per_atom": 36, "magnetic_order": "none"}, "notes_on_the_results": {"notes": ["Part of Sn 5p lies far down, among the s bands, which pull its lower mark down to −7.2 eV, and can pull its centre too, which comes out at −2.29 eV, so neither is given as a value.", "Within 1.5 eV of the Fermi level the density of states, per eV and atom and averaged over about 0.1 eV, is highest (1.06) at the lower end of that range. Within 1.5 eV of the Fermi level it is lowest (0.26) at −0.15 eV."]}, "run_times": {"this_property": ["Our DFT code, r²SCAN+rVV10 single point with density of states, 2 runs (5 atoms, 8×8×8 k-mesh, 3,150-point k-mesh for the density of states): 30 to 33 s each on 16 vCPUs (AMD EPYC).", "Of these, the runs added for the analysis of the shells (methods run: r²SCAN+rVV10) used 8.0 vCPU-minutes.", "Of these, the runs added for the analysis of the Fermi level (methods run: r²SCAN+rVV10) used 8.8 vCPU-minutes.", "A calculation may also rest on runs that weren't added for it."]}}